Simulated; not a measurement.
{"fragment": "MoO2Br", "formula": "MoO2Br", "covered_by": "O*, 15 in the cell, or 12.1 a nm²", "face": "tetragonal MoSi₂(112)", "about": "Part of a network of reactions for the thermal atomic layer deposition of MoSi2 on itself. The slab was cut from the crystal at rev-vdW-DF2's lattice (a = 3.215, c = 7.867 Å), and is 8.3 Å thick, with its lowest 57% of atoms held and Si outermost. In rev-vdW-DF2 it had the lowest surface energy of 19 endings of 9 low-index faces that aren't polar, each in its smallest cell, at chemical potentials midway between those of the film's equilibria with its two neighbouring solids. In rev-vdW-DF2's tests of this slab with Cl, CO and an adatom, a finer k-mesh than the energies' moved an energy of adsorption by up to 0.02 eV (1.8%), a wider cell (where the site was the same) by 0.03 eV (2.3%), and more held layers by 0.09 eV (7.4%), where the percentages are of those energies' mean size. Its outer atoms shift off their symmetric places, in patterns that lie within 0.02 eV a cell of one another. The film is taken to be this form of the crystal, though it may grow in another, or be amorphous.", "method": "Plane-wave PAW DFT in our DFT code. rev-vdW-DF2 made the structures and vibrations, from starts that learned potentials proposed, and r²SCAN+rVV10, optB88-vdW and RPBE are single points on those structures. optB88-vdW is close kin to rev-vdW-DF2, so their agreement shows little. RPBE has no dispersion, so it binds large fragments too weakly, to the slab and to each other. A star marks what is adsorbed. Energies are electronic, with no zero-point energy unless they say so. PET-MAD ran with D3 dispersion. The slab is Mo24Si60, with its lowest 48 atoms held, in a cell of 1.24 nm² by 25 Å, with a dipole correction. Its k-mesh is 2×2 shifted for structures and 3×3 for energies, which are extrapolated from a Gaussian smearing of 0.2 eV. Each energy had a search for lower electronic states. rev-vdW-DF2's also tested for a magnet, and the other methods have spin only where it found one. In a bond or a structure the slab's atoms are marked (s) and the layer's (l), and z is from the slab's highest atom under the layer alone. Atoms count as bonded within 1.22 times the sum of their covalent radii plus 0.1 Å, and hollows of different stacking aren't told apart. Wavenumbers are with the slab held still, so by the reduced mass the stretch of a bond to one of its atoms is too low, by up to about half where that atom is much the lighter. The layer is held still too, so the stretch of a heavy atom's bond to one of its light atoms can be several times too low. The layer's copies are spectators, and whatever the equation names is added to them. Every structure has that same count, which stay whole on the slab but are arranged anew, and its energy is taken against the layer alone, as its own search arranged it, which needn't be the lowest way. What is added can squeeze the spectators into the rest of a small cell, which can cost more than on a wide face at this coverage. Only a metal atom that is added, bare or in a complex, may bond to spectators, and not if one of its ligands is their like. Any other bond to one counts as another species, and so as another step. Whether such a layer would form, or last at a process's temperature, isn't tested here.", "the_layer_alone_in_rev-vdW-DF2": {"copies_by_their_bonds": {"O to 2 Si": 9, "O to 1 Mo and 2 Si": 6}, "it_rebuilds_the_face": "It moves atoms of the slab by up to about 1.5 Å."}, "known_errors": ["Against 9 binding energies of H, O and small molecules on Ru, Rh and Ir, derived from measurements, the mean absolute error was 0.33 eV (29% of the mean size) in rev-vdW-DF2, 0.49 (43%) in r²SCAN+rVV10, 0.33 (29%) in optB88-vdW and 0.29 (25%) in RPBE. In rev-vdW-DF2, all of them were too strong. RPBE's error is mostly that of NH₃ and two alkanes, which it binds too weakly or not at all. In rev-vdW-DF2, 7 differences between them of over 0.2 eV (0.61 on average) were 25% off, and 100% had the right sign. So rev-vdW-DF2 missed our pass mark (0.2 eV and 25%, with differences under 50% off and 85% right in sign). Trends between faces are barely tested. No measured case had a halogen, a precursor or a large ligand, or was on Mo or a compound.", "In all 26 whole reactions that were checked against tabulated enthalpies (of metal halides, carbonyls and RuO₄), all four methods put the way from the gaseous precursor to the film too far uphill, by a mean 1.6 to 1.9 eV a molecule (47% to 57% of the mean size). Their spread doesn't show this error, and how it's shared among the steps is unknown.", "That check is of clean faces. Among spectators only two values were checked, water's binding among O on Ru and CO's barrier to burning among O on Rh (with 0.44 of a layer, against the measured 0.5), and the mean absolute error was 0.18 eV (20% of the mean size) in rev-vdW-DF2, 0.33 (37%) in r²SCAN+rVV10, 0.18 (21%) in optB88-vdW and 0.27 (30%) in RPBE. These are too few for a pass.", "A lower arrangement may exist. A fragment that is no step's reactant has seldom had such a start.", "Of 161 random states and tops on covered faces, a search twice as long from another seed found one lower by over 0.1 eV for 29 (18%), by 1.12 eV at most, and only a higher one for 25. It found one for 1 of the 2 that had none.", "In 14 random cases with no spin in the narrower cells, VASP's r²SCAN+rVV10 gave the saddles' heights over their two ends within 0.008 eV of this program's on average (1.0% of their mean size), and 0.04 eV at worst."], "search": "The learned potential PET-MAD relaxed 56 starts, and then 32 changes to the lowest. Some were set aside, as it bonded to a spectator (18 starts); one of the slab's atoms left its site (4 starts); it broke up (4 starts). Another learned potential relaxed the lowest again. DFT relaxed 3 of the proposed structures.", "reaction": "MoO2Br(g) → MoO2Br*", "its_energy_eV": {"covered": {"rev-vdW-DF2": -2.55, "r²SCAN+rVV10": -2.86, "optB88-vdW": -2.79, "RPBE": -1.27, "range": "1.59 eV, 67% of their mean size (0.31 eV without RPBE)", "signs": "agree"}, "clean": {"rev-vdW-DF2": -4.9, "r²SCAN+rVV10": -5.29, "optB88-vdW": -4.85, "RPBE": -3.61}}, "rise_from_the_clean_face_eV": {"rev-vdW-DF2": 2.35, "r²SCAN+rVV10": 2.43, "optB88-vdW": 2.06, "RPBE": 2.34, "range": "0.37 eV, 16% of their mean size (0.37 eV without RPBE)", "signs": "agree"}, "in_rev-vdW-DF2": {"bonded": "Mo to 2 Si; Br to 1 Si; O to 1 Si", "bonded_on_the_clean_face": "Mo to 2 Mo and 5 Si; O to 1 Si (×2)", "bonds_to_the_slab_Å": {"Mo1–Si(s)": [2.53, 3.18], "Br2–Si(s)": [2.78], "O3–Si(s)": [1.7]}, "own_bonds_Å": {"Mo1–Br2": 2.48, "Mo1–O3": 1.88, "Mo1–O4": 1.67}, "bader_charge_e": -0.76, "bader_charges_e": {"Mo1": 1.67, "Br2": -0.42, "O3": -1.28, "O4": -0.73}, "work_function_eV": {"the_layer_alone": 5.82, "with_it": 5.86}, "moment_of_the_cell_μB": 0.87, "to_the_nearest_spectators_Å": ["O3–O(l) 2.59", "O3–O(l) 2.73", "O3–O(l) 3.03"], "structure_Å": "Mo1 0.00 0.00 1.99; Br2 2.28 -0.94 2.21; O3 -0.36 1.72 1.32; O4 -1.14 -0.79 2.93; Si(s) 0.37 2.42 -0.04; Si(s) -0.57 -0.96 -0.28; Si(s) 3.55 -0.75 -0.26; O(l) 1.85 2.86 0.61; O(l) -0.45 3.88 -0.34; O(l) -3.26 1.65 0.47"}, "doubts": ["Some of these results are doubtful; see the notes after them."], "notes_on_the_results": {"doubts": ["MoO2Br*, with the layer, moves an atom of the slab by about 1.46 Å, so it doesn't simply lie on the face as that was cut.", "MoO2Br* on the clean face moves distant atoms of the slab by up to 0.41 Å, so its energy may include a change of the face itself."]}, "run_times": ["a search for a fragment's layers with the learned potential PET-MAD (105 atoms): 2,355 s on 16 vCPUs (AMD EPYC).", "anneals by molecular dynamics, and relaxations with a learned potential, and not DFT (99 atoms): 109 s on one shared H100.", "relaxations with a learned potential, and not DFT, 2 runs (99 to 103 atoms): 1 s each on one shared H100.", "rev-vdW-DF2 relaxation of a slab in our DFT code, 8 runs (99 to 103 atoms): 56 to 344 s each on 16 vCPUs (AMD EPYC, Intel Xeon).", "rev-vdW-DF2 single point on a slab in our DFT code, with a search for lower electronic states, 2 runs (99 atoms): 24 to 189 s each on 16 vCPUs (AMD EPYC).", "a search for a fragment's poses with the learned potential PET-MAD (88 atoms): 773 s on 16 vCPUs (AMD EPYC).", "a search for a fragment's poses among spectators with the learned potential PET-MAD (103 atoms): 623 s on 16 vCPUs (Intel Xeon).", "r²SCAN+rVV10 single point on a slab in our DFT code, with a search for lower electronic states (99 atoms): 122 s on 16 vCPUs (AMD EPYC).", "optB88-vdW single point on a slab in our DFT code, with a search for lower electronic states (99 atoms): 39 s on 16 vCPUs (AMD EPYC).", "RPBE single point on a slab in our DFT code, with a search for lower electronic states (99 atoms): 28 s on 16 vCPUs (AMD EPYC).", "rev-vdW-DF2 single point on a slab in our DFT code, with a search for lower electronic states (103 atoms): 357 s on 32 vCPUs (Intel Xeon).", "rev-vdW-DF2 force constants of an adsorbate by finite differences in our DFT code (103 atoms): 1,599 s on 16 vCPUs (Intel Xeon).", "r²SCAN+rVV10 single point on a slab in our DFT code, with a search for lower electronic states (103 atoms): 714 s on 32 vCPUs (Intel Xeon).", "optB88-vdW single point on a slab in our DFT code, with a search for lower electronic states (103 atoms): 845 s on 32 vCPUs (Intel Xeon).", "RPBE single point on a slab in our DFT code, with a search for lower electronic states (103 atoms): 146 s on 32 vCPUs (Intel Xeon)."]}